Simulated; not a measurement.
{"material": "amorphous SiO₂/largely crystalline HfO₂ with an oxide layer of 50% Ca and 50% Ce, at 10.9×10¹⁴ cations/cm²", "family": "thinner and thicker dipole layers between amorphous silica and largely crystalline hafnia", "design": {"dopant": "Ca", "codopant": "Ce", "share": 50, "cations": 12}, "added_cations_1e14_per_cm2": {"Ca": 5.44, "Ce": 5.44}, "method": "Learned potentials made this structure. NEP89 quenched the two films, and PET-MAD relaxed them, and then, with every mass set to 25 u, melted the middle of the stack at 5000 K, held it at 3200 K for 4.5 ps, cooled it to 1400 K in 9 ps and then to 100 K, and relaxed it. r²SCAN at 500 eV (PAW, Γ point, dipole correction) then relaxed it for up to 12 steps, towards 0.12 eV/Å. Atoms tagged 0 stayed where the potentials put them, and those tagged 2 moved as one body. The undoped stacks' and crystalline oxides' values were calculated beforehand in the DFT code, with the same PAW files. A threshold shift is the vacuum step of a blank, which is the same stack with a layer of HfO₂, less this stack's. The blank's layer has as many cations as this one. What HSE06 adds to the blank is taken from a blank with eight. No cell was tested for whether bonds still join the silica to the hafnia.", "check_against_measurements": "At this dose the method failed its check. With La, Al and Y, mean shifts from the blank were 0.37 V off, where predicting no shift gives 0.29, though the three came out in the measured order. From the stack with no layer, which wasn't the check's zero, they were 0.20 V off. The measured values were interpolated or scaled from other doses, and the other elements and quantities are unchecked at this one. No measured shift was compared for Ca. No measured shift was compared for Ce.", "limits": "There is no silicon channel, gate metal or fixed charge, and the layer was put at the interface by hand. The potentials have no explicit long-range electrostatics. PET-MAD's energies favour large dipoles more than r²SCAN's do, so it probably exaggerates differences between layers. The slab's free faces can set its gap. The melt's height is fixed by an assumed volume for each oxide, which the added thickness mostly repeats.", "note": "This is one small glass. Its step scatters from glass to glass by 0.6 to 1.2 V, depending on the layer, so only the mean of many is a prediction. A state's shares are as the DFT code divides it among the atoms, and another division would give other shares.", "zero_of_the_shifts": "The blank only adds HfO₂ to HfO₂, which should shift nothing, yet its vacuum step lies 0.41 ± 0.05 V from that of the stack with no layer, for an unknown cause. So the zero of these shifts is unsure by about that much, and those from the blank were mostly more negative than the measured ones.", "threshold_shift_of_all_cells_V": {"mean": -0.842, "standard_error": 0.06, "cells": 122, "mean_from_the_stack_with_no_layer": -0.416}, "r2SCAN": {"vacuum_step_hafnia_less_silica_eV": -1.434, "slab_gap_eV": 1.629, "highest_filled_state_shares": {"Si": 0.0, "O": 0.93, "Hf": 0.03, "Ca": 0.0, "Ce": 0.03}, "lowest_empty_state_shares": {"Si": 0.0, "O": 0.04, "Hf": 0.0, "Ca": 0.0, "Ce": 0.96}, "threshold_shift_V": 0.119, "largest_force_left_eV_per_angstrom": 0.102, "dopants": {"Ca": {"effective_coordination_number": 4.83, "oxygen_bond_angstrom": 2.355, "share_of_its_oxygens_on_Si": 0.31, "share_of_its_oxygens_on_Hf": 0.69}, "Ce": {"effective_coordination_number": 5.57, "oxygen_bond_angstrom": 2.249, "share_of_its_oxygens_on_Si": 0.22, "share_of_its_oxygens_on_Hf": 0.67}}, "Si_O_Si_bridges": 42, "oxygens_on_one_Si": 12, "O_O_bonds": 0}, "structure_from_the_learned_potentials": {"cell_angstrom": [10.5, 10.5, 30.0], "elements": "Si Si Si Si O Si O O O O O O O O Si O Si O O O O Si Si O Si O Si Si O Si O Si O O Si O O Si Si O Si O O O Si O Si O O O O O O O O Si O O O Si O O O O O O Si O O O Si O O O O Hf Hf Hf O O Hf O Hf O Hf O O Hf O O Hf Hf O O Hf Hf O O Hf Hf O O O O Hf O O Hf O Hf O O Hf O O O O O O O Hf O O O O Hf Hf O O O O O Hf Hf O O O O O O O O Hf Hf O Ca O Ce O Ce O Ca O O O O Ce O Ce O O O Ca O Ca O O O Ca Ca O Ce Ce O", "tags": "101101010100101010011001100100000010100100011100110111110010110101011110122222222111122111122121111111221112212121212212111211212211122212122222111111111111111111111111111111", "positions_angstrom": [[5.952, 8.756, 11.722], [0.029, 0.477, 6.049], [5.018, 3.344, 11.978], [1.475, 0.944, 9.693], [0.359, 4.674, 5.41], [7.851, 3.109, 11.172], [9.82, 3.483, 7.432], [7.611, 1.535, 11.393], [0.684, 6.24, 7.619], [7.384, 9.564, 11.937], [0.181, 1.954, 5.397], [3.672, 9.9, 7.701], [0.294, 7.324, 9.97], [10.15, 7.222, 5.421], [4.26, 3.978, 9.285], [7.643, 7.976, 5.499], [10.367, 6.072, 8.992], [6.54, 6.491, 7.297], [8.519, 3.264, 5.129], [4.887, 9.561, 10.559], [1.754, 8.778, 11.897], [5.299, 6.483, 8.309], [2.772, 0.63, 7.1], [2.666, 4.102, 9.537], [8.4, 0.125, 11.264], [7.267, 3.893, 7.351], [9.726, 9.904, 8.57], [1.325, 3.72, 10.338], [4.418, 3.445, 7.8], [9.18, 8.419, 5.925], [9.658, 9.838, 5.25], [4.358, 3.107, 6.23], [4.987, 6.878, 5.218], [2.139, 1.494, 8.328], [2.879, 2.392, 17.332], [1.559, 10.446, 6.257], [6.341, 7.235, 11.633], [0.732, 6.16, 5.989], [6.57, 6.749, 5.708], [5.276, 8.023, 8.742], [3.713, 6.039, 5.881], [9.44, 8.628, 7.544], [3.912, 6.239, 7.485], [4.757, 2.942, 10.414], [4.105, 9.052, 9.127], [5.103, 9.265, 13.042], [8.556, 4.02, 8.306], [9.779, 0.637, 7.494], [6.203, 7.737, 15.268], [3.984, 3.62, 17.273], [2.232, 6.563, 5.488], [0.646, 2.252, 10.201], [5.187, 5.33, 9.442], [9.764, 0.292, 12.117], [8.041, 3.22, 9.578], [2.589, 5.158, 12.419], [7.074, 5.351, 5.058], [8.817, 5.601, 8.629], [0.254, 4.78, 9.863], [9.993, 3.36, 5.82], [6.576, 3.876, 11.92], [2.628, 0.671, 10.757], [3.708, 4.437, 5.533], [0.63, 10.085, 9.382], [3.584, 1.677, 6.141], [7.312, 4.969, 17.024], [7.146, 3.866, 5.726], [2.376, 6.32, 11.31], [2.764, 8.253, 9.544], [8.597, 10.126, 9.705], [1.759, 7.703, 10.694], [5.812, 2.971, 5.496], [0.636, 2.756, 20.568], [0.672, 6.698, 24.889], [7.675, 6.698, 24.882], [4.175, 0.079, 23.411], [5.924, 2.744, 24.512], [7.674, 0.081, 23.413], [5.924, 4.214, 23.119], [9.427, 6.743, 22.926], [9.424, 2.743, 24.518], [7.842, 2.94, 20.827], [4.348, 9.544, 19.437], [7.625, 0.344, 21.188], [0.597, 9.539, 19.7], [5.926, 6.742, 22.926], [9.425, 4.215, 23.128], [4.132, 4.178, 19.411], [7.648, 5.998, 21.158], [3.906, 8.011, 20.672], [7.672, 9.845, 18.999], [7.675, 5.329, 23.409], [7.67, 3.891, 24.939], [0.632, 5.569, 21.273], [0.675, 5.331, 23.414], [8.991, 4.41, 16.133], [4.141, 5.541, 21.292], [7.755, 8.412, 17.545], [0.328, 6.346, 14.579], [2.426, 1.598, 20.778], [7.671, 0.471, 17.163], [9.408, 4.92, 14.212], [2.421, 1.495, 22.929], [2.423, 9.467, 23.128], [9.469, 1.743, 20.887], [0.649, 0.348, 21.327], [9.463, 5.855, 19.093], [0.672, 0.081, 23.415], [5.926, 1.491, 22.929], [5.694, 6.879, 20.853], [2.421, 6.746, 22.931], [4.246, 8.701, 17.695], [4.174, 5.33, 23.41], [4.283, 0.352, 21.268], [4.176, 6.696, 24.885], [2.449, 10.446, 19.479], [9.424, 9.466, 23.123], [4.175, 3.889, 24.937], [4.152, 2.849, 20.978], [5.925, 9.464, 23.122], [5.958, 1.715, 20.799], [5.855, 0.464, 19.136], [9.2, 8.549, 19.709], [0.674, 1.449, 24.89], [3.666, 1.051, 16.908], [9.617, 6.888, 20.854], [2.424, 2.743, 24.515], [9.956, 7.454, 13.117], [7.673, 9.14, 24.939], [0.671, 9.141, 24.94], [6.263, 8.495, 19.802], [9.458, 0.578, 19.239], [2.263, 6.757, 20.685], [2.423, 7.994, 24.516], [4.175, 9.138, 24.939], [0.675, 3.891, 24.942], [1.063, 8.044, 15.389], [7.675, 1.448, 24.888], [9.005, 7.176, 15.656], [4.174, 1.447, 24.884], [2.424, 4.216, 23.126], [9.424, 1.494, 22.932], [5.925, 7.992, 24.512], [9.423, 7.992, 24.512], [9.06, 3.852, 11.865], [5.758, 1.862, 17.186], [1.341, 2.442, 16.818], [10.08, 7.566, 17.421], [1.296, 7.698, 18.917], [7.581, 9.021, 15.335], [5.944, 3.042, 19.128], [8.04, 5.954, 12.456], [2.114, 0.019, 14.139], [9.426, 10.151, 15.109], [4.71, 2.065, 12.891], [0.199, 5.423, 16.56], [9.804, 1.189, 16.883], [9.221, 3.272, 17.94], [3.605, 0.174, 12.556], [2.002, 5.546, 13.846], [1.634, 3.865, 11.948], [0.401, 9.768, 17.578], [5.823, 7.035, 17.342], [0.75, 8.15, 21.238], [2.551, 9.574, 16.441], [2.676, 2.588, 18.988], [4.115, 4.632, 12.416], [2.576, 5.396, 19.222], [0.75, 4.202, 18.698], [10.262, 2.89, 13.329], [5.646, 5.697, 19.203], [0.347, 9.394, 13.52], [7.671, 4.472, 19.174], [9.161, 2.557, 15.347]]}, "structure_after_r2SCAN": {"cell_angstrom": [10.5, 10.5, 30.0], "elements": "Si Si Si Si O Si O O O O O O O O Si O Si O O O O Si Si O Si O Si Si O Si O Si O O Si O O Si Si O Si O O O Si O Si O O O O O O O O Si O O O Si O O O O O O Si O O O Si O O O O Hf Hf Hf O O Hf O Hf O Hf O O Hf O O Hf Hf O O Hf Hf O O Hf Hf O O O O Hf O O Hf O Hf O O Hf O O O O O O O Hf O O O O Hf Hf O O O O O Hf Hf O O O O O O O O Hf Hf O Ca O Ce O Ce O Ca O O O O Ce O Ce O O O Ca O Ca O O O Ca Ca O Ce Ce O", "tags": "101101010100101010011001100100000010100100011100110111110010110101011110122222222111122111122121111111221112212121212212111211212211122212122222111111111111111111111111111111", "positions_angstrom": [[5.922, 8.783, 11.737], [0.029, 0.477, 6.049], [4.9, 3.252, 11.992], [1.463, 0.936, 9.684], [0.359, 4.674, 5.41], [7.742, 3.072, 11.144], [9.82, 3.483, 7.432], [7.502, 1.49, 11.339], [0.684, 6.24, 7.619], [7.412, 9.502, 11.899], [0.181, 1.954, 5.397], [3.672, 9.9, 7.701], [0.298, 7.308, 9.968], [10.15, 7.222, 5.421], [4.234, 3.977, 9.283], [7.643, 7.976, 5.499], [10.367, 6.06, 8.99], [6.54, 6.491, 7.297], [8.519, 3.264, 5.129], [4.842, 9.539, 10.593], [1.682, 8.765, 11.912], [5.299, 6.483, 8.309], [2.772, 0.63, 7.1], [2.64, 4.117, 9.546], [8.36, 0.127, 11.23], [7.267, 3.893, 7.351], [9.726, 9.904, 8.57], [1.297, 3.704, 10.339], [4.418, 3.445, 7.8], [9.18, 8.419, 5.925], [9.658, 9.838, 5.25], [4.358, 3.107, 6.23], [4.987, 6.878, 5.218], [2.139, 1.494, 8.328], [2.3, 2.331, 17.152], [1.559, 10.446, 6.257], [6.25, 7.246, 11.722], [0.732, 6.16, 5.989], [6.57, 6.749, 5.708], [5.268, 8.024, 8.747], [3.713, 6.039, 5.881], [9.44, 8.628, 7.544], [3.912, 6.239, 7.485], [4.695, 2.916, 10.406], [4.085, 9.038, 9.136], [5.167, 9.384, 13.083], [8.556, 4.02, 8.306], [9.779, 0.637, 7.494], [5.662, 7.655, 15.104], [3.403, 3.558, 17.103], [2.232, 6.563, 5.488], [0.623, 2.234, 10.181], [5.174, 5.324, 9.442], [9.707, 0.349, 12.096], [7.979, 3.222, 9.561], [2.502, 5.101, 12.477], [7.074, 5.351, 5.058], [8.817, 5.601, 8.629], [0.226, 4.757, 9.854], [9.993, 3.36, 5.82], [6.469, 3.774, 11.96], [2.608, 0.652, 10.751], [3.708, 4.437, 5.533], [0.629, 10.071, 9.375], [3.584, 1.677, 6.141], [6.815, 4.904, 16.802], [7.146, 3.866, 5.726], [2.338, 6.295, 11.388], [2.765, 8.218, 9.583], [8.584, 10.128, 9.683], [1.74, 7.666, 10.727], [5.812, 2.971, 5.496], [0.028, 2.662, 20.424], [0.058, 6.625, 24.719], [7.061, 6.625, 24.712], [3.561, 0.006, 23.242], [5.31, 2.671, 24.342], [7.06, 0.008, 23.243], [5.31, 4.141, 22.95], [8.812, 6.67, 22.757], [8.809, 2.67, 24.349], [7.246, 2.862, 20.642], [3.787, 9.462, 19.326], [7.027, 0.274, 21.033], [-0.001, 9.444, 19.555], [5.311, 6.669, 22.756], [8.811, 4.142, 22.958], [3.542, 4.106, 19.241], [7.044, 5.894, 20.985], [3.318, 7.917, 20.524], [7.085, 9.732, 18.816], [7.061, 5.256, 23.239], [7.056, 3.818, 24.77], [0.025, 5.488, 21.086], [0.061, 5.258, 23.245], [8.517, 4.281, 15.99], [3.554, 5.445, 21.115], [7.21, 8.294, 17.36], [0.131, 6.162, 14.548], [1.821, 1.518, 20.597], [7.083, 0.338, 16.942], [9.205, 4.787, 14.143], [1.807, 1.422, 22.76], [1.809, 9.394, 22.958], [8.856, 1.645, 20.718], [0.037, 0.263, 21.156], [8.853, 5.79, 18.926], [0.058, 0.008, 23.245], [5.312, 1.418, 22.759], [5.101, 6.783, 20.682], [1.806, 6.673, 22.761], [3.718, 8.614, 17.582], [3.56, 5.257, 23.241], [3.686, 0.271, 21.098], [3.562, 6.623, 24.715], [1.862, 10.356, 19.306], [8.809, 9.393, 22.953], [3.561, 3.816, 24.768], [3.541, 2.757, 20.791], [5.311, 9.391, 22.952], [5.375, 1.644, 20.63], [5.288, 0.392, 18.969], [8.601, 8.466, 19.559], [0.06, 1.376, 24.72], [3.121, 0.988, 16.789], [9.006, 6.808, 20.692], [1.81, 2.67, 24.345], [9.933, 7.209, 12.971], [7.059, 9.067, 24.77], [0.057, 9.068, 24.77], [5.694, 8.428, 19.698], [8.838, 0.486, 19.059], [1.663, 6.686, 20.518], [1.809, 7.921, 24.346], [3.561, 9.065, 24.769], [0.06, 3.818, 24.772], [0.687, 7.926, 15.342], [7.06, 1.376, 24.719], [8.562, 7.171, 15.353], [3.559, 1.374, 24.714], [1.81, 4.143, 22.956], [8.81, 1.422, 22.763], [5.31, 7.919, 24.342], [8.809, 7.92, 24.343], [8.969, 3.787, 11.829], [5.202, 1.776, 17.032], [0.789, 2.337, 16.55], [9.476, 7.476, 17.241], [0.711, 7.617, 18.777], [7.044, 8.943, 15.114], [5.354, 2.973, 18.96], [7.956, 5.891, 12.447], [1.817, -0.097, 14.088], [9.007, 10.057, 14.945], [4.521, 1.964, 12.873], [-0.315, 5.366, 16.51], [9.231, 1.049, 16.7], [8.665, 3.19, 17.784], [3.409, 0.039, 12.592], [1.89, 5.466, 13.908], [1.556, 3.828, 11.956], [-0.193, 9.668, 17.433], [5.211, 6.904, 17.094], [0.143, 8.069, 21.092], [2.012, 9.503, 16.437], [2.039, 2.53, 18.802], [4.025, 4.552, 12.469], [1.995, 5.33, 19.056], [0.157, 4.148, 18.626], [10.04, 2.666, 13.291], [5.063, 5.621, 19.011], [0.063, 9.226, 13.484], [7.084, 4.403, 18.982], [8.62, 2.444, 15.175]]}, "run_times": ["melt and quench of 2 cells with the learned potential PET-MAD, 64 runs (174 atoms): 2,897 to 6,172 s each on 4 vCPUs (AMD EPYC, Intel Xeon).", "r²SCAN relaxation, 128 runs (174 atoms): 492 to 6,508 s each on 16 vCPUs (AMD EPYC, Intel Xeon).", "HSE06 single point, 3 runs (174 atoms): 1,021 to 1,399 s each on 16 vCPUs (Intel Xeon)."]}